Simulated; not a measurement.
{"formula": "Cs4MnGe3Br12", "space_group": "Im-3m", "property": "band gap", "method": {"name": "HSE06, without phonons or spin–orbit coupling", "program": "dft", "known_error": "We have no test on such magnets, and in our tests on 44 magnetic insulators of 3d metals HSE06 missed the measured gap by 0.7 eV on average."}, "notes": ["The remaining notes are on the crystal's structure and ground state.", "r²SCAN+U+rVV10 can choose the wrong magnetic order, or give one to a crystal that really has none."], "values": {"band_gap_eV": 2.1, "gap_type": null, "least_direct_gap_eV": null, "sizes_of_the_largest_moments_within_atomic_spheres_μB": {"Mn": 4.54}}, "structure": {"cell": {"a": 10.935}, "sites": [["Cs", "8c", 0.25, 0.25, 0.25], ["Mn", "2a", 0, 0, 0], ["Ge", "6b", 0, 0.5, 0.5], ["Br", "12d", 0.25, 0, 0.5], ["Br", "12e", 0.2455, 0, 0]], "relaxed_in": "r²SCAN+U+rVV10 (U = 1.7 eV on Mn)", "starting_structure": "a calculated one from the Alexandria database"}, "ground_state": {"method": "r²SCAN+U+rVV10", "program": "dft", "energy_above_hull_meV_per_atom": 19, "band_gap_eV": 1.69, "magnetic_order": "antiferromagnetic"}, "notes_on_the_results": {"notes": ["Whether the gap is direct is left open, since the calculated cell, of 40 atoms, is nearly 8 copies of a smaller one, whose bands it folds together."]}, "run_times": {"this_property": ["HSE06 single point with band energies (40 atoms, 4 k-points, bands at 5 k-points, spin-polarised): 84 s on 32 vCPUs (Intel Xeon).", "PBEsol+U single point (40 atoms, 3 k-points, spin-polarised): 37 s on 4 vCPUs (Intel Xeon).", "HSE06 single point (40 atoms, 4 k-points, spin-polarised): 33 s on 32 vCPUs (Intel Xeon).", "Together these used 65 vCPU-minutes."]}}